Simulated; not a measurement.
{"formula": "K2BaPb3O8", "space_group": "R3m", "property": "orbital make-up of the electronic states", "method": {"name": "r²SCAN, with Löwdin's projections of the states", "program": "our DFT code", "known_error": "In our tests on 61 crystals, our DFT code and VASP agreed within 0.05 eV on a centre and 1 point on a share nine times in ten, but another choice of orbitals often changes a share by 10 to 60% of itself, and typically moves a centre by 0.1 eV, or by 0.3 for an early metal's d and 0.7 for a metal's p."}, "notes": ["Our DFT code projects the states on free atoms' orbitals, made orthogonal by Löwdin's method, and our own script averages over energy, so counts and shares are approximate.", "A shell's centre is the mean energy of the middle 80% of its filled states, over all its element's atoms, and its marks are the means around their 10% and 90% points. Its count includes its share of the bonds, so a formally empty shell has one too.", "What a shell has below the lowest energy that is counted, as in the 2s bands of N, O and F, is left out, so its count can be short.", "Energies are from the valence-band top, and states are counted down to −12 eV, or −17 for K 3p, Ba 5p and Pb 6s. A shell may have gaps between its marks, so its centre is a mean and needn't be a level. Weight in a distant band can pull a mark far out, and the centre too.", "The shares of the highest filled and the lowest empty state are means over any states that are degenerate with them. Those within 0.3 eV can differ, since a flatter band nearby can outweigh that state.", "The empty d shell of Ba is projected on for the shares, and not for the counts.", "The d shell of Ba is wide enough to take in part of the neighbours' states, so its weight in the filled states can be too high.", "These states are calculated without spin–orbit coupling, which would split Ba 5p and Pb 6p.", "The remaining notes are on the crystal's structure and ground state.", "The gap in r²SCAN is typically 20 to 30% too narrow, by our tests."], "caution": "Some of these results are doubtful; see the notes after them.", "values": {"filled_shells": {"K 3p": {"electrons_per_atom": 6.0, "centre_eV": -11.36, "lower_mark_eV": -11.5, "upper_mark_eV": -11.1}, "Ba 5p": {"electrons_per_atom": 5.8, "centre_eV": -10.69, "lower_mark_eV": -10.8, "upper_mark_eV": -9.8}, "Pb 6s": {"electrons_per_atom": 1.0, "centre_eV": -6.44, "lower_mark_eV": -7.2, "upper_mark_eV": -5.6}, "Pb 6p": {"electrons_per_atom": 0.9, "centre_eV": -2.75, "lower_mark_eV": -3.5, "upper_mark_eV": -1.6}, "O 2p": {"electrons_per_atom": 5.0, "centre_eV": -1.39, "lower_mark_eV": -4.2, "upper_mark_eV": -0.3}}, "shares_within_0.3_eV_of_the_valence_band_top_percent": {"O 2p": 96, "the rest": 3}, "shares_within_0.3_eV_of_the_conduction_band_bottom_percent": {"O 2p": 38, "Pb 6s": 19, "Ba 5d": 2, "the rest": 42}, "shares_of_the_highest_filled_state_percent": {"O 2p": 97, "the rest": 3}, "shares_of_the_lowest_empty_state_percent": {"O 2p": 34, "Pb 6s": 17, "Ba 5d": 1, "the rest": 48}}, "structure": {"cell": {"a": 6.802, "c": 18.881}, "sites": [["K", "3a", 0, 0, 0], ["K", "3a", 0, 0, 0.3726], ["Ba", "3a", 0, 0, 0.6195], ["Pb", "9b", 0.1678, 0.8322, 0.831], ["O", "3a", 0, 0, 0.2303], ["O", "3a", 0, 0, 0.7659], ["O", "9b", 0.1496, 0.8504, 0.1069], ["O", "9b", 0.1865, 0.8135, 0.5583]], "relaxed_in": "r²SCAN", "starting_structure": "a calculated one from the Alexandria database"}, "ground_state": {"method": "r²SCAN", "program": "our DFT code", "energy_above_hull_meV_per_atom": 74, "magnetic_order": "none"}, "notes_on_the_results": {"notes": ["The highest energy at which K 3p holds most of the states is −11.07 eV, and the next band begins 0.25 eV above that. The highest energy at which Ba 5p holds most of the states is −10.52 eV, and the next band begins 3.65 eV above that.", "The rest of the states lies in shells that aren't named, such as most elements' outer s, or in no orbital, as between the atoms. At the conduction-band bottom it is so large that the named shells are a poor description. Most metals' empty p shells aren't projected on, so their neighbours' counts and shares take in part of that weight."]}, "run_times": {"this_property": ["Our DFT code, r²SCAN single point with density of states, 2 runs (14 atoms, 5×5×5 k-mesh, 10×10×10 k-mesh for the density of states): 48 to 59 s each on 16 vCPUs (Intel Xeon).", "Of these, the runs added for the analysis of the shells (methods run: r²SCAN) used 16 vCPU-minutes.", "Of these, the runs added for the analysis of the band edges (methods run: r²SCAN) used 13 vCPU-minutes.", "A calculation may also rest on runs that weren't added for it."]}}